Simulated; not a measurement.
{"formula": "Tl2GeIBrCl2", "space_group": "I4mm", "property": "band gap", "method": {"name": "HSE06, without phonons or spin–orbit coupling, but for the values that name the coupling", "program": "dft", "known_error": "In our tests on 150 semiconductors to which it gave 1 to 4 eV, HSE06 missed the measured gap by 0.3 eV on average, and was up to about 1 eV too narrow in ionic ones."}, "notes": ["The change that spin–orbit coupling makes to the gap is from HSE06 made self-consistent with it.", "If this is a halide perovskite, its gap with the coupling is far too narrow: in our tests by 0.5 eV with germanium, and in static cubic cells by 1.1 to 2.1 with tin and 1.5 with lead.", "Coordinates of k are in the reciprocal axes of the conventional cell."], "values": {"band_gap_eV": 1.94, "gap_type": "direct", "valence_top_at": "zone-boundary point k = (0.5, 0.5, 0)", "conduction_bottom_at": "zone-boundary point k = (0.5, 0.5, 0)", "least_direct_gap_eV": 1.94, "band_gap_with_spin_orbit_eV": 1.88, "least_direct_gap_with_spin_orbit_eV": 1.88}, "structure": {"cell": {"a": 5.133, "c": 17.015}, "sites": [["Tl", "2a", 0, 0, 0], ["Tl", "2a", 0, 0, 0.2701], ["Ge", "2a", 0, 0, 0.6232], ["I", "2a", 0, 0, 0.804], ["Br", "2a", 0, 0, 0.4641], ["Cl", "4b", 0, 0.5, 0.1274]], "relaxed_in": "r²SCAN+rVV10", "starting_structure": "a calculated one from the Open Quantum Materials Database"}, "ground_state": {"method": "r²SCAN+rVV10", "program": "dft", "energy_above_hull_meV_per_atom": 30, "band_gap_eV": 1.51, "band_gap_with_spin_orbit_eV": 1.46, "magnetic_order": "none"}, "run_times": {"this_property": ["HSE06 single point with band energies, 2 runs (7 atoms): 6 s (25 k-points, bands at 1 k-point) and 22 s (75 k-points, bands at 3 k-points) on 16 vCPUs (Intel Xeon).", "HSE06+SOC single point with band energies (7 atoms, 25 k-points, bands at 1 k-point): 66 s on 16 vCPUs (Intel Xeon).", "Together these used 25 vCPU-minutes."]}}